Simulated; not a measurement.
{"formula": "PbMgPuO6", "space_group": "P-31c", "property": "electric field gradients and quadrupole couplings", "method": {"name": "r²SCAN", "program": "dft", "known_error": "In our tests on 74 crystals, none a known magnet or with a U, 83 quadrupole couplings lay typically 10% from the measured ones, but small ones can be far off, and in four salts with nearly degenerate d orbitals Fe's Mössbauer splittings were mostly 1.6 to 3 times too large."}, "notes": ["The gradients are for atoms at rest. Vzz is the tensor's principal value of largest size. A coupling is the size of eQVzz/h, for the isotope's tabulated quadrupole moment Q (Stone, IAEA, INDC(NDS)-0833, 2021).", "Spin–orbit coupling is left out, which can move the gradients at and beside Pb and Pu. In our tests it moved some heavy elements' by next to nothing, and Bi's in Bi₂Se₃ by over half.", "We haven't compared a gradient at Pb with measurement, so the known error doesn't cover it.", "The remaining notes are on the crystal's structure and ground state.", "A partly filled 5f shell has several states in r²SCAN, and a calculation can end in one that is up to 0.1 eV per atom above the lowest, with another gap and another ranking of the magnetic orders.", "r²SCAN can give a metal moments that are too large, or that the real one lacks, and can choose the wrong order."], "caution": "Some of these results are doubtful; see the notes after them.", "structure": {"cell": {"a": 5.369, "c": 9.644}, "sites": [["Pb", "2b", 0, 0, 0], ["Mg", "2c", "1/3", "2/3", 0.25], ["Pu", "2d", "2/3", "1/3", 0.25], ["O", "12i", 0.012, 0.3617, 0.6374]], "relaxed_in": "r²SCAN", "starting_structure": "a calculated one from the Alexandria database"}, "values": {"sites": {"Pb": {"Vzz_1e21_V_per_m2": -1.18, "asymmetry": 0.0}, "Mg": {"Vzz_1e21_V_per_m2": 0.36, "asymmetry": 0.0, "Vzz_axis": "along c", "isotope": "25Mg", "quadrupole_coupling_size_MHz": 1.73, "highest_NQR_line_MHz": 0.52}, "Pu": {"Vzz_1e21_V_per_m2": null}, "O": {"Vzz_1e21_V_per_m2": 6.81, "asymmetry": 0.59, "isotope": "17O", "quadrupole_coupling_size_MHz": 4.22, "highest_NQR_line_MHz": 1.19}}}, "ground_state": {"method": "r²SCAN", "program": "dft", "energy_above_hull_meV_per_atom": 110, "magnetic_order": "antiferromagnetic", "kind_of_order_is_decided_in_this_method": false}, "notes_on_the_results": {"notes": ["In 10²¹ V/m², Vzz comes out as −1.38 (asymmetry 0.00) at Pu. That isn't given as a value, since the f shell may be partly filled, and this calculation can't be relied on for which of its orbitals are filled.", "At Pb and O, a coarser mesh of k-points may change the gradient by up to a quarter, or by 0.04 × 10²¹ V/m² where it is small.", "The gradients are those of the magnetic state, whose order, uneven filling of the orbitals or slight distortion can give a site a gradient or an asymmetry that the structure's symmetry forbids. Where it makes a site's atoms differ, the largest is given. Vzz runs from −1.18 to −1.11 at Pb. An NQR line leaves out the hyperfine field of that order, which would split it.", "The remaining notes are on the crystal's structure and ground state.", "The ground state's moments on plutonium are the spins alone, without the orbital moments that spin–orbit coupling brings. The real moments on plutonium, and their order, may be quite different, or they may vanish.", "The magnetic order is undecided, since the lowest states are too close to rank with confidence.", "r²SCAN puts the filled 5f levels of plutonium too high and the empty ones too low, which can close a gap. Such salts are usually insulators, so the real crystal may well have a gap."]}, "run_times": {"this_property": ["r²SCAN single point with electric field gradients, 2 runs (36 atoms, spin-polarised): 36 s (147 k-points) and 51 s (300 k-points) on 16 vCPUs (AMD EPYC)."]}}